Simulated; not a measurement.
{"formula": "Zn2Ni3O8", "space_group": "P6_3mc", "property": "spin–orbit splittings at the band edges", "method": {"name": "r²SCAN with spin–orbit coupling", "program": "dft", "known_error": "In our tests on 11 semiconductors with no atom heavier than tellurium, r²SCAN's split-off energies were typically 5% under the measured ones (in Carrier and Wei, arXiv:cond-mat/0403409), while its gaps are usually too narrow, and its spin splittings have had only one test against measurement (Sakano et al., arXiv:1205.3005)."}, "notes": ["The bands, and so the gap, were made self-consistent with spin–orbit coupling, with no atom moved.", "The remaining notes are on the crystal's structure and ground state.", "In a compound of low-spin Fe, Co or Ni without moments, the gap in r²SCAN+U can be too wide as well as too narrow."], "caution": "The crystal's structure or ground state is in some doubt; see the notes after the results.", "values": {"r²SCAN_gap_without_the_coupling_eV": 0.51, "r²SCAN_gap_with_the_coupling_eV": 0.5, "valence_top_at": "Γ", "conduction_bottom_at": "M", "valence_spin_splitting_meV": 0, "valence_spin_splitting_coefficient_α_eV_Å": "under 0.05", "conduction_spin_splitting_meV": 0, "conduction_spin_splitting_coefficient_α_eV_Å": "under 0.05"}, "structure": {"cell": {"a": 5.658, "c": 9.08}, "sites": [["Zn", "2b", "1/3", "2/3", 0], ["Zn", "2b", "1/3", "2/3", 0.384], ["Ni", "6c", 0.1647, 0.8353, 0.6728], ["O", "2a", 0, 0, 0.0706], ["O", "2b", "1/3", "2/3", 0.7782], ["O", "6c", 0.1554, 0.8446, 0.2786], ["O", "6c", 0.4813, 0.5187, 0.5554]], "relaxed_in": "r²SCAN+U (U = 2.4 eV on Ni)", "starting_structure": "a calculated one from the Alexandria database"}, "ground_state": {"method": "r²SCAN+U", "program": "dft", "energy_above_hull_meV_per_atom": 104, "magnetic_order": "none"}, "notes_on_the_results": {"notes": ["Without the coupling, neither edge is a threefold level that lies clear of the other bands, so no split-off energy is given.", "Spins at the valence edge: the band's two branches lie within 1 meV of each other. Near Γ they have no splitting that is linear in k, or one with a coefficient under 0.05 eV Å.", "Spins at the conduction edge: the band's two branches lie within 1 meV of each other. Near M they have no splitting that is linear in k, or one with a coefficient under 0.05 eV Å. The fit gives about 0.023, which is too small to be resolved here.", "The remaining notes are on the crystal's structure and ground state.", "Another structure of this formula, one from the Materials Project in space group C2/m, lies 22 meV per atom below the crystal."]}, "run_times": {"this_property": ["r²SCAN single point, 2 runs (26 atoms): 15 s (48 k-points) and 31 s (196 k-points) on 4 vCPUs (AMD EPYC).", "r²SCAN single point with band energies (26 atoms, 144 k-points, bands at 65 k-points): 20 s on 16 vCPUs (AMD EPYC).", "r²SCAN single point with band energies (26 atoms, 144 k-points, bands at 18 k-points): 37 s on 4 vCPUs (AMD EPYC).", "r²SCAN+SOC single point with band energies (26 atoms, 75 k-points, with a search for the band edges over many further k-points): 54 s on 16 vCPUs (AMD EPYC).", "Together these used 25 vCPU-minutes."]}}